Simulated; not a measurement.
{"formula": "RbInSiO4", "space_group": "P31c", "property": "refractive index and optical absorption", "method": {"name": "r²SCAN by independent particles, moved to HSE06's gap, without excitons, local fields, phonons or spin–orbit coupling", "program": "dft", "known_error": "In our tests on 54 crystals with direct gaps over 1.2 eV, it missed the refractive index measured below the gap by 3% on average, while Abbe numbers were about a quarter too high, and absorption near the edge was often only half the measured."}, "notes": ["The remaining notes are on the crystal's structure and ground state.", "The gap in r²SCAN is typically 20 to 30% too narrow, by our tests."], "structure": {"cell": {"a": 5.456, "c": 9.342}, "sites": [["Rb", "2a", 0, 0, 0], ["In", "2b", "1/3", "2/3", 0.2041], ["Si", "2b", "1/3", "2/3", 0.8139], ["O", "2b", "1/3", "2/3", 0.9871], ["O", "6c", 0.0504, 0.384, 0.7566]], "relaxed_in": "r²SCAN", "starting_structure": "a calculated one, made by putting other elements into a structure from the Materials Project or the Crystallography Open Database and relaxing it with the learned potential PET-OMat"}, "values": {"refractive_index_at_long_wavelengths": 1.61, "electronic_permittivity": 2.59, "refractive_index_at_589_nm": 1.63, "refractive_index_at_589_nm_by_polarisation": {"across c": 1.64, "along c": 1.6}, "birefringence_at_long_wavelengths": 0.037, "birefringence_at_589_nm": 0.041, "abbe_number": 47, "onset_of_direct_absorption_at_1_per_μm_eV": 5.53, "onset_above_band_gap_eV": 0.87, "onset_of_direct_absorption_at_10_per_μm_eV": 5.85, "direct_absorption_at_589_nm_per_μm": 0, "efficiency_of_an_ideal_solar_cell_0.5_μm_thick_by_direct_absorption_percent": 0.0}, "ground_state": {"method": "r²SCAN", "program": "dft", "energy_above_hull_meV_per_atom": 51, "magnetic_order": "none"}, "notes_on_the_results": {"notes": ["Every transition is moved up by 1.16 eV, which makes the least direct gap 4.66 eV, as in HSE06. That is also its band gap.", "The transition across r²SCAN's least direct gap, at Γ, is forbidden or nearly so: its Kane energy 2|p|²/m is under 0.01 eV. The first transition at that point whose mean Kane energy is 1 eV or more lies 0.91 eV higher.", "Direct absorption that is under 1 per μm, but can still matter in a thick piece, begins at the least direct gap of 4.66 eV.", "The polarisations' onsets lie close together: their spread, from where one reaches 1 per μm to where all do, is 0.04 eV.", "Up to 12 eV, the mean ε₂, smoothed by 0.1 eV, has 5 peaks, of which the lowest in energy and the most prominent are 2.2 at 6.8 eV, 2.2 at 9.6 eV, 2.0 at 10.1 eV and 2.3 at 11.8 eV.", "The onsets share the error of HSE06's gap. In our tests on crystals other than halides to which it gave 4 to 6 eV, HSE06 missed 14 measured band gaps by 0.4 eV on average, nearly always too narrow, and 28 edges of absorption by as much, either way."]}, "run_times": {"this_property": ["HSE06 single point (14 atoms, 32 k-points): 8 s on 16 vCPUs (AMD EPYC).", "r²SCAN single point with independent-particle optics (14 atoms, 75 k-points, 99 bands, k·p interpolation between the k-points): 36 s on 4 vCPUs (Intel Xeon).", "r²SCAN single point with independent-particle optics (14 atoms, 75 k-points, 1 k-point for the optics, 27 empty bands): 22 s on 4 vCPUs (Intel Xeon).", "Together these used 6.0 vCPU-minutes."]}}